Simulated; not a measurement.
{"formula": "KU2Se6", "space_group": "Immm", "property": "optical response and colour of a metal", "method": {"name": "r²SCAN+rVV10", "program": "dft", "known_error": "In our tests on 21 metals, its reflectance near 633 nm missed the measured one by 4 percentage points in the median, but by 19 to 28 in copper, TiN and AuAl₂, and in an earlier test by 38 in VN."}, "notes": ["The spectrum is that of independent particles, without local fields or spin–orbit coupling. The free electrons' damping isn't calculated, but taken as 0.1 eV. The transitions between bands are smeared by 0.1 eV, and their lifetimes, which would smooth peaks and dips, are left out.", "The lowest plasmon is taken as the first energy at which ε₁ rises through zero with an ε₂ under 2, or under 5 if that zero is sharp. The strongest peak of energy loss can lie far higher. Over 8 eV ε₁ often grazes zero, so the plasmon can be many eV wide, and another zero could have counted. Its energy hasn't been tested against measurement.", "The remaining notes are on the crystal's structure and ground state.", "A partly filled 5f shell has several states in r²SCAN, and a calculation can end in one that is up to 0.1 eV per atom above the lowest, with another gap and another ranking of the magnetic orders.", "The ground state's moments on uranium are the spins alone, without the orbital moments that spin–orbit coupling brings. The real moments on uranium, and their order, may be quite different, or they may vanish.", "r²SCAN puts the filled 5f levels of uranium too high and the empty ones too low, which can close a gap, and then makes its magnetic order unreliable.", "r²SCAN+rVV10 can give a metal moments that are too large, or that the real one lacks, and can choose the wrong order."], "caution": "The crystal's structure or ground state is in some doubt; see the notes after the results.", "structure": {"cell": {"a": 4.084, "b": 5.503, "c": 21.711}, "sites": [["K", "2a", 0, 0, 0], ["U", "4j", 0.5, 0, 0.3218], ["Se", "4i", 0, 0, 0.228], ["Se", "8l", 0, 0.2447, 0.3967]], "relaxed_in": "r²SCAN+rVV10", "starting_structure": "a measured one from the Crystallography Open Database"}, "values": {"unscreened_plasma_energy_of_free_electrons_eV": 3.64, "least_unscreened_plasma_energy_over_polarisations_eV": 0.15, "polarisation_of_plasmon_and_onset": "along b", "lowest_plasmon_eV": 15.5, "interband_onset_eV": null, "reflectance_percent": {"450 nm": 31, "550 nm": 34, "633 nm": 35, "650 nm": 35}, "permittivity_at_633_nm": {"ε1": 3.6, "ε2": 4.5}, "interband_ε2": {"0.5 eV": 7.0, "0.75 eV": 7.8, "1 eV": 8.1, "1.25 eV": 5.1, "1.5 eV": 3.4, "2 eV": 4.3, "3 eV": 5.7, "5 eV": 3.3}, "colour_CIELAB": {"L*": 65, "a*": 1, "b*": 2, "C*": 2}, "sunlight_absorbed_by_an_opaque_piece_percent": 62, "daylight_through_a_10_nm_film_percent": 55, "width_of_hyperbolic_range_eV": 1.33, "absorption_of_a_small_sphere_in_water_um2_per_um3": {"400 to 700 nm": 15, "700 to 1350 nm": 4.3}, "mean_interband_ε2_from_800_to_2500_nm": 6.7}, "ground_state": {"method": "r²SCAN+rVV10", "program": "dft", "energy_above_hull_meV_per_atom": 0, "magnetic_order": "ferromagnetic", "kind_of_order_is_decided_in_this_method": false}, "notes_on_the_results": {"notes": ["A reflectance is a flat surface's at normal incidence, and the colour is that of its mirror reflection in daylight. They and ε are means over polarisations. The film is free-standing, and the sunlight is AM1.5G. The sphere is far smaller than the wavelength, and a value for a range is a mean over photon energy.", "The crystal is so anisotropic that the film is calculated from the whole tensor of ε, and not from its mean. The film's value is the daylight that passes through flat grains which are much wider than the wavelength, averaged over all their orientations, for unpolarised light that falls face on. A single crystal 10 nm thick would pass 50 to 68%, depending on its orientation. A film whose grains are far smaller than its thickness would pass 54%, by Bruggeman's effective medium. We haven't tested either model of the grains against a measured film, and grains of a size between them can give a value outside both.", "The free electrons' plasma energy is 3.64 eV (0.2 along a, 6.3 along b and 0.1 along c). The plasmon is given for light polarised along b, where the crystal conducts best. That polarisation's ε₁ first rises through zero at 3.62 eV, but with an ε₂ of 3.9 that is too damped to count as a plasmon. With such a loss a zero counts only if its width is under a fifth of its energy, and this one's width is 1.14 eV. The lowest zero that is sharp, or has little loss, is the plasmon at 15.50 eV.", "Up to 8 eV, the mean ε₂ of the transitions between bands has local peaks of 9.6 at 0.6 eV, 5.8 at 3.1 eV and 8.7 at 7.1 eV. For light polarised along b, the ε₂ of the transitions between bands is already over 1 at 0.3 eV, the lowest energy that is looked at, so no onset is given. A clear window, in which it stays under 1 just above the plasmon, is looked for only where the plasmon lies under 5 eV.", "At 633 nm, by axis, ε is 8.5 + 2.0i along a, −5.4 + 9.4i along b and 7.7 + 2.2i along c. Depending on the polarisation, it reflects 25% along a, 56% along b and 23% along c, a contrast of 33 points.", "Between 0.5 and 5 eV, a small sphere of it in water absorbs with its most prominent peak at 4.36 eV, where its cross-section for each volume is 39 μm² per μm³ and ε is −0.21 + 3.8i for the polarisation that absorbs most. The sphere's plasmon needs ε₁ near −3.5 and a small ε₂.", "From 0.3 eV, the lowest energy that is looked at, to 1.63 eV the crystal is hyperbolic: ε₁ is negative for one polarisation and positive for another, and in both larger in size than ε₂. The loss matters least at 0.38 eV, where ε is 14 + 0.66i along a, −228 + 78i along b and 7.5 + 0.12i along c. Its upper end is set by the negative ε₁, and just beyond it ε is −7.2 + 7.5i along b.", "These are the figures of the magnetic order that is given, and can change much with that order. The plasma energy and colour can be far off if the moments are false. Correlation, which makes the electrons of a narrow f band heavier, is left out, so the real plasma energies are probably lower. Its free electrons move almost only along one direction. Such a metal often opens a gap by a Peierls distortion, which needs a larger cell or less symmetry than the relaxation allows. r²SCAN+rVV10 misplaces the f levels of uranium, so the transitions from or to them are unreliable.", "The remaining notes are on the crystal's structure and ground state.", "The magnetic order is undecided, since the lowest states are too close to rank with confidence.", "Spin–orbit coupling takes the ground state's density of states at the Fermi level from 0.12 to 0.16 per eV per atom."]}, "run_times": {"this_property": ["r²SCAN+rVV10 single point with independent-particle optics (9 atoms, 392 k-points, 91 empty bands, spin-polarised): 32 min on 16 vCPUs (AMD EPYC)."]}}